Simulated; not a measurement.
{"formula": "KSrBe2(BO3)2F", "space_group": "P6_3/m", "property": "electric field gradients and quadrupole couplings", "method": {"name": "r²SCAN", "program": "dft", "known_error": "In our tests on 74 crystals, 83 quadrupole couplings of various elements lay typically 10% from the measured ones, and within 25% four times in five, though small ones can be far off."}, "notes": ["The gradients are for atoms at rest. Vzz is the tensor's principal value of largest size. A coupling is the size of eQVzz/h, for the isotope's tabulated quadrupole moment Q (Stone, IAEA, INDC(NDS)-0833, 2021).", "The remaining notes are on the crystal's structure and ground state.", "The gap in r²SCAN is typically 20 to 30% too narrow, by our tests."], "caution": "Some of these results are doubtful; see the notes after them.", "structure": {"cell": {"a": 4.773, "c": 15.068}, "sites": [["K", "2a", 0, 0, 0.25], ["Sr", "2b", 0, 0, 0], ["Be", "4f", "1/3", "2/3", 0.1385], ["B", "4f", "1/3", "2/3", 0.6121], ["O", "12i", 0.0214, 0.411, 0.6103], ["F", "2c", "1/3", "2/3", 0.25]], "relaxed_in": "r²SCAN", "starting_structure": "a measured one from the Crystallography Open Database"}, "values": {"sites": {"K": {"Vzz_1e21_V_per_m2": -1.35, "asymmetry": 0.0, "isotope": "39K", "quadrupole_coupling_size_MHz": 1.97, "highest_NQR_line_MHz": 0.986}, "Sr": {"Vzz_1e21_V_per_m2": -7.35, "asymmetry": 0.0, "isotope": "87Sr", "quadrupole_coupling_size_MHz": 54.2, "highest_NQR_line_MHz": 9.04}, "Be": {"Vzz_1e21_V_per_m2": 0.52, "asymmetry": 0.0, "isotope": "9Be", "quadrupole_coupling_size_MHz": 0.663, "highest_NQR_line_MHz": 0.331}, "B": {"Vzz_1e21_V_per_m2": 2.62, "asymmetry": 0.0, "Vzz_axis": "along c", "isotope": "11B", "quadrupole_coupling_size_MHz": 2.58, "highest_NQR_line_MHz": 1.29}, "O": {"Vzz_1e21_V_per_m2": 6.52, "asymmetry": 0.98, "isotope": "17O", "quadrupole_coupling_size_MHz": 4.03, "highest_NQR_line_MHz": 1.07}, "F": {"Vzz_1e21_V_per_m2": 9.4, "asymmetry": 0.0}}}, "ground_state": {"method": "r²SCAN", "program": "dft", "energy_above_hull_meV_per_atom": 4, "magnetic_order": "none"}, "notes_on_the_results": {"notes": ["By Löwdin's projections, B's p orbital along the axis of Vzz holds 0.54 electrons, and the two across it 0.64 each on average. These counts move charge from anions to cations, so they compare only between sites with like neighbours, and to about 0.03 electron. In our tests an imbalance of under 0.2 electron followed the gradient poorly.", "Where the asymmetry is near 1, Vzz's sign and axis say little."]}, "run_times": {"this_property": ["r²SCAN single point with electric field gradients (26 atoms, 192 k-points): 5 s on 16 vCPUs (AMD EPYC).", "r²SCAN single point (26 atoms, 192 k-points): 6 s on 16 vCPUs (AMD EPYC).", "Together these used 2.9 vCPU-minutes."]}}